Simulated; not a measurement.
{"formula": "Pr2Ru2O7", "space_group": "Fd-3m", "property": "orbital make-up of the electronic states", "method": {"name": "r²SCAN, with Löwdin's projections of the states", "program": "our DFT code", "known_error": "In our tests on 61 crystals, our DFT code and VASP agreed within 0.05 eV on a centre and 1 point on a share nine times in ten, but another choice of orbitals often changes a share by 10 to 60% of itself, and typically moves a centre by 0.1 eV, or by 0.3 for an early metal's d and 0.7 for a metal's p."}, "notes": ["Our DFT code projects the states on free atoms' orbitals, made orthogonal by Löwdin's method, and our own script averages over energy, so counts and shares are approximate.", "A shell's centre is the mean energy of the middle 80% of its filled states, over all its element's atoms, and its marks are the means around their 10% and 90% points. Its count includes its share of the bonds, so a formally empty shell has one too.", "What a shell has below the lowest energy that is counted, as in the 2s bands of N, O and F, is left out, so its count can be short.", "Energies are from the valence-band top, and states are counted down to −12 eV. A shell may have gaps between its marks, so its centre is a mean and needn't be a level. Weight in a distant band can pull a mark far out, and the centre too.", "The shares of the highest filled and the lowest empty state are means over any states that are degenerate with them. Those within 0.3 eV can differ, since a flatter band nearby can outweigh that state.", "The rest of the states lies in shells that aren't named, such as most elements' outer s, or in no orbital, as between the atoms. Most metals' empty p shells aren't projected on, so their neighbours' counts and shares take in part of that weight.", "The d shell of Pr is wide enough to take in part of the neighbours' states, so its weight in the filled states can be too high.", "The remaining notes are on the crystal's structure and ground state.", "Pr is calculated as trivalent, with its 4f electrons held in the core, so their moment and levels are left out. Its PAW file is pslibrary's, regenerated with an added f projector that was set by agreement with VASP.", "Pr's filled 4f level can really lie above the anions' bands, and narrow the gap greatly.", "r²SCAN can choose the wrong magnetic order, or give one to a crystal that really has none."], "caution": "The crystal's structure or ground state is in some doubt; see the notes after the results.", "values": {"filled_shells": {"Pr 5d": {"electrons_per_atom": 1.2, "centre_eV": -4.52, "lower_mark_eV": -6.2, "upper_mark_eV": -2.5}, "Ru 4d": {"electrons_per_atom": 5.9, "centre_eV": -3.48, "lower_mark_eV": -6.7, "upper_mark_eV": -0.4}, "O 2p": {"electrons_per_atom": 4.9, "centre_eV": -4.09, "lower_mark_eV": -6.4, "upper_mark_eV": -2.1}}, "shares_within_0.3_eV_of_the_valence_band_top_percent": {"Ru 4d": 73, "O 2p": 23, "Pr 5d": 1, "the rest": 3}, "shares_within_0.3_eV_of_the_conduction_band_bottom_percent": {"Ru 4d": 77, "O 2p": 19, "Pr 5d": 2, "the rest": 3}, "shares_of_the_highest_filled_state_percent": {"Ru 4d": 74, "O 2p": 23, "Pr 5d": 1, "the rest": 2}, "shares_of_the_lowest_empty_state_percent": {"Ru 4d": 79, "O 2p": 16, "Pr 5d": 2, "the rest": 3}}, "structure": {"origin_choice": 2, "cell": {"a": 10.439}, "sites": [["Pr", "16c", 0, 0, 0], ["Ru", "16d", 0.5, 0.5, 0.5], ["O", "8a", 0.125, 0.125, 0.125], ["O", "48f", 0.4207, 0.125, 0.125]], "relaxed_in": "r²SCAN", "starting_structure": "a calculated one from the Materials Project"}, "ground_state": {"method": "r²SCAN", "program": "our DFT code", "energy_above_hull_meV_per_atom": 12, "magnetic_order_without_4f_moments": "antiferromagnetic", "kind_of_order_is_decided_in_this_method": false}, "notes_on_the_results": {"notes": ["The remaining notes are on the crystal's structure and ground state.", "The magnetic order is undecided, since the states that were compared may fill their orbitals differently.", "In its magnetic order, a distortion shifts atoms by up to 0.02 Å, which is averaged out in the structure that is given.", "Without a U, the gap in r²SCAN of a compound with moments on an open d shell can be several times too narrow.", "The ground state leaves out spin–orbit coupling, which is strong on Ru, and can change or remove the moments, and with them the order and any gap."]}, "run_times": {"this_property": ["Our DFT code, r²SCAN single point with density of states (44 atoms, 48 k-points, 384-point k-mesh for the density of states, spin-polarised): 3.3 min on 16 vCPUs (AMD EPYC)."]}}